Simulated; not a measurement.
{"formula": "GeS", "space_group": "Amm2", "property": "orbital make-up of the electronic states", "method": {"name": "r²SCAN+rVV10, with Löwdin's projections of the states", "program": "our DFT code", "known_error": "In our tests on 61 crystals, our DFT code and VASP agreed within 0.05 eV on a centre and 1 point on a share nine times in ten, but another choice of orbitals often changes a share by 10 to 60% of itself, and typically moves a centre by 0.1 eV, or by 0.3 for an early metal's d and 0.7 for a metal's p."}, "notes": ["Our DFT code projects the states on free atoms' orbitals, made orthogonal by Löwdin's method, and our own script averages over energy, so counts and shares are approximate.", "A shell's centre is the mean energy of the middle 80% of its filled states, over all its element's atoms, and its marks are the means around their 10% and 90% points. Its count includes its share of the bonds, so a formally empty shell has one too.", "Energies are from the Fermi level, and states are counted down to −17 eV. A shell may have gaps between its marks, so its centre is a mean and needn't be a level. Weight in a distant band can pull a mark far out, and the centre too.", "Densities of states are of both spins, and are converged to about 5%, except beside narrow peaks and in dips. Those at the Fermi level are averaged over about 0.1 eV, so beside a steep edge they take in its tail.", "The rest of the states lies in shells that aren't named, such as most elements' outer s, or in no orbital, as between the atoms."], "values": {"filled_shells": {"Ge 4s": {"electrons_per_atom": 1.8, "centre_eV": -7.42, "lower_mark_eV": -12.5, "upper_mark_eV": -1.6}, "Ge 4p": {"electrons_per_atom": 2.0, "centre_eV": null, "lower_mark_eV": null, "upper_mark_eV": -1.8}, "S 3p": {"electrons_per_atom": 4.4, "centre_eV": -3.95, "lower_mark_eV": -8.0, "upper_mark_eV": -1.6}}, "states_at_the_fermi_level_per_eV_per_atom": 0.051, "mean_states_per_eV_per_atom_in_ranges_from_the_fermi_level": {"−1.5 to 0 eV": 0.24, "−0.3 to 0 eV": 0.042, "0 to 0.3 eV": 0.072, "0 to 1.5 eV": 0.22}, "shares_at_the_fermi_level_percent": {"Ge 4p": 48, "S 3p": 28, "Ge 4s": 16, "the rest": 8}, "states_at_the_fermi_level_per_eV_per_atom_of_its_element": {"Ge 4s": 0.016, "Ge 4p": 0.049, "S 3p": 0.029}}, "structure": {"cell": {"a": 3.581, "b": 8.841, "c": 8.095}, "sites": [["Ge", "2a", 0, 0, 0], ["Ge", "4e", 0.5, 0.2109, 0.2693], ["S", "2b", 0.5, 0, 0.7946], ["S", "4d", 0, 0.2028, 0.4614]], "relaxed_in": "r²SCAN+rVV10", "starting_structure": "a calculated one from the Alexandria database"}, "ground_state": {"method": "r²SCAN+rVV10", "program": "our DFT code", "energy_above_hull_meV_per_atom": 115, "magnetic_order": "none"}, "notes_on_the_results": {"notes": ["Part of Ge 4p lies far down, among the s bands, which pull its lower mark down to −13.8 eV, and can pull its centre too, which comes out at −5.14 eV, so neither is given as a value.", "Within 1.5 eV of the Fermi level the density of states, per eV and atom and averaged over about 0.1 eV, is highest (0.66) at −1.25 eV. Within 1.5 eV of the Fermi level it is lowest (0.042) at −0.15 eV.", "The remaining notes are on the crystal's structure and ground state.", "Another structure of this formula, a measured one (COD 2107064) in space group Pnma, whose strongest bonds, judged by their lengths, form layers, lies 95 meV per atom below the crystal."]}, "run_times": {"this_property": ["Our DFT code, r²SCAN+rVV10 single point with density of states (6 atoms, 360 k-points, 2,178-point k-mesh for the density of states): 16 s on 16 vCPUs (AMD EPYC)."]}}